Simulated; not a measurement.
{"formula": "Sn2S3", "space_group": "P2_1/m", "property": "relaxed structure and formation energy", "method": {"name": "r²SCAN+rVV10", "program": "dft", "known_error": "On layered crystals in our tests, it missed measured formation enthalpies by 0.08 eV per atom and volumes by 1.9% on average. Its competing phases and elements may have used one too. Put on one zero, their energies agreed within 0.13 meV per atom in nine of ten, but about one magnetic run in fifty ended in another state."}, "notes": ["A learned potential took the relaxation's first steps, and DFT finished it. No distortion of lower symmetry was looked for, except any that an order of spins or orbitals brings, so the crystal may be unstable against one.", "The values with spin–orbit coupling rest on a further run, with no atom moved. All the others leave it out.", "The hull is built from a list of measured and predicted phases of these elements, in the same method. Most of those were relaxed by a learned potential and then loosely by DFT, which in a few left the potential's cell as it was.", "A label such as Sn1 counts that element's sites, in the structure's order.", "The formation energy is relative to grey Sn and orthorhombic S₈."], "caution": "Some of these results are doubtful; see the notes after them.", "structure": {"cell": {"a": 7.651, "b": 3.755, "c": 8.511, "beta": 98.19}, "sites": [["Sn", "2e", 0.1163, 0.25, 0.3408], ["Sn", "2e", 0.6715, 0.25, 0.1319], ["S", "2e", 0.1152, 0.25, 0.8987], ["S", "2e", 0.5564, 0.25, 0.8297], ["S", "2e", 0.7972, 0.25, 0.4401]], "relaxed_in": "r²SCAN+rVV10", "before_relaxation": {"source": "a calculated one from the Alexandria database", "space_group": "P2_1/m", "cell": {"a": 8.026, "b": 3.787, "c": 8.603, "beta": 99.77}, "sites": [["Sn", "2e", 0.1018, 0.25, 0.3397], ["Sn", "2e", 0.6709, 0.25, 0.1286], ["S", "2e", 0.1218, 0.25, 0.9028], ["S", "2e", 0.5456, 0.25, 0.8288], ["S", "2e", 0.8027, 0.25, 0.4399]]}}, "values": {"formation_energy_eV_per_atom": -0.45, "energy_above_hull_meV_per_atom": 72, "cohesive_energy_eV_per_atom": 3.68, "band_gap_eV": 0.55, "gap_is_direct": false, "least_direct_gap_eV": 0.81, "density_g_per_cm3": 4.58, "volume_Å3_per_atom": 24.2, "magnetic_order": "none", "formation_energy_with_spin_orbit_eV_per_atom": -0.442, "band_gap_with_spin_orbit_eV": 0.54, "least_direct_gap_with_spin_orbit_eV": 0.81, "dimensions_of_bonding": 2, "is_polar": false, "nearest_neighbours_Å": {"Sn–S": 2.53}, "neighbours": {"Sn1": "5 S (2 at 2.66, 1 at 2.69 and 2 at 3.13 Å) [2 more S at 3.60 Å]", "Sn2": "6 S at 2.53 to 2.66 Å [SnS₆ octahedron, angles 86 to 96°]", "S1": "4 Sn (2 at 2.53 and 2 at 3.13 Å, the nearest two 96° apart)", "S2": "3 Sn (1 at 2.60 and 2 at 2.61 Å)", "S3": "4 Sn (3 at 2.66 and 1 at 2.69 Å)"}, "shortest_distances_of_other_pairs_Å": {"Sn–Sn": 3.61}, "lowest_mixture_of_other_formulas": [{"formula": "SnS2", "space_group": "P-3m1", "share_of_atoms": 0.6, "formation_energy_eV_per_atom": -0.521, "structure_is_from": "the Materials Project"}, {"formula": "SnS", "space_group": "Pnma", "share_of_atoms": 0.4, "formation_energy_eV_per_atom": -0.522, "structure_is_from": "the Materials Project"}], "energy_above_that_mixture_meV_per_atom": 71}, "measured": ["Measured on Sn2S3 (Pnma): band gap 1.14 eV (powder, optical measurement).", "Measured on Sn2S3 (Pnma): band gap 1.09 eV.", "Measured on Sn2S3 (ottemannite, Pnma): density 4.806 g/cm³ (calculated from X-ray cell).", "Measured on Sn2S3 (ottemannite, Pnma): density 4.87 g/cm³ (synthetic).", "Measured on Sn2S3 (Pnma): formation enthalpy -63 kcal/mol (298 K).", "Measured on Sn2S3 (Pnma): formation enthalpy -254 kJ/mol (at 298 K, by Knudsen effusion).", "Measured on Sn2S3 (Pnma): volume 23.28 Å³/atom (diffraction)."], "notes_on_the_results": {"notes": ["With a gap as narrow as this crystal's, r²SCAN+rVV10 can put the wrong valley lowest, as it does in Ge.", "Through its 5 S, Sn1 shares a face with 1 Sn, edges with 4 Sn, and corners with 4 Sn (Sn–S–Sn 134 to 135°). Through its 6 S, Sn2 shares a face with 1 Sn, edges with 4 Sn, and corners with 4 Sn (Sn–S–Sn 134 to 135°).", "The strongest bonds, judged by their lengths, form layers, and the shortest contact between those is S–S at 3.24 Å.", "The crystal lies 72 meV per atom above another structure of this formula, a measured one (COD 9011236) in space group Pnma. That structure has a formation energy of −0.523 eV per atom and 23.8 Å³ per atom, and is listed with 20 atoms in its primitive cell. On its own mesh of k-points, that structure's gap is 0.9 eV in r²SCAN+rVV10 (a full calculation, which looks between those k-points, may find it up to 1 eV narrower, or closed).", "No moments survive from a start with parallel spins.", "The band gap is indirect, from the zone-boundary point k = (0, 0, 0.5) to a point near k = (0.5, 0.47, 0). The least direct gap lies at a point near k = (0.14, 0, −0.48). Here k is in the reciprocal axes of the conventional cell.", "At its size, the gap in r²SCAN+rVV10 is typically 20 to 40% too narrow, by our tests, and can be under half the real one."]}, "run_times": {"relaxation_and_ground_state": ["The learned potential PET-MAD, first guess at the structure, which DFT may not use (10 atoms): 12 s on 4 vCPUs (AMD EPYC).", "r²SCAN+rVV10 single point, 2 runs (10 atoms): 8 s (60 k-points) and 12 s (36 k-points, spin-polarised) on 4 vCPUs (AMD EPYC).", "r²SCAN+rVV10 relaxation, 2 runs (10 atoms): 5 s (150 k-points, 2 steps) and 13 s (72 k-points, 10 steps) on 16 vCPUs (AMD EPYC).", "r²SCAN+rVV10 single point with band energies, 3 runs (10 atoms, 96 k-points): from 5 s (bands at 31 k-points) to 9 s (bands at 170 k-points) on 16 vCPUs (AMD EPYC), summing to 21 s.", "r²SCAN+rVV10+SOC single point with band energies (10 atoms, 60 k-points, bands at 16 k-points): 8 s on 16 vCPUs (AMD EPYC).", "Together these used 15 vCPU-minutes."]}}